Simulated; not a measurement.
{"formula": "MgRuP", "space_group": "P4/nmm", "property": "optical response and colour of a metal", "method": {"name": "r²SCAN", "program": "dft", "known_error": "In our tests on 21 metals, its reflectance near 633 nm missed the measured one by 4 percentage points in the median, but by 19 to 28 in copper, TiN and AuAl₂, and in an earlier test by 38 in VN."}, "notes": ["The spectrum is that of independent particles, without local fields or spin–orbit coupling. The free electrons' damping isn't calculated, but taken as 0.1 eV. The transitions between bands are smeared by 0.1 eV, and their lifetimes, which would smooth peaks and dips, are left out.", "A reflectance is a flat surface's at normal incidence, and the colour is that of its mirror reflection in daylight. They and ε are means over polarisations. The film is free-standing and has that mean ε, and the sunlight is AM1.5G. The sphere is far smaller than the wavelength, and a value for a range is a mean over photon energy. The dip is the lowest clear local minimum from 390 to 750 nm, and its place is only rough.", "The lowest plasmon is taken as the first energy at which ε₁ rises through zero with an ε₂ under 2, or under 5 if that zero is sharp. The strongest peak of energy loss can lie far higher. Over 8 eV ε₁ often grazes zero, so the plasmon can be many eV wide, and another zero could have counted. Its energy hasn't been tested against measurement."], "caution": "The crystal's structure or ground state is in some doubt; see the notes after the results.", "structure": {"origin_choice": 2, "cell": {"a": 4.025, "c": 5.78}, "sites": [["Mg", "2c", 0.25, 0.25, 0.3335], ["Ru", "2a", 0.75, 0.25, 0], ["P", "2c", 0.25, 0.25, 0.7818]], "relaxed_in": "r²SCAN", "starting_structure": "a calculated one from the Alexandria database"}, "values": {"unscreened_plasma_energy_of_free_electrons_eV": 4.19, "least_unscreened_plasma_energy_over_polarisations_eV": 2.41, "polarisation_of_plasmon_and_onset": "across c", "lowest_plasmon_eV": 20.52, "interband_onset_eV": null, "reflectance_percent": {"450 nm": 39, "550 nm": 42, "633 nm": 44, "650 nm": 44}, "permittivity_at_633_nm": {"ε1": 7.8, "ε2": 15}, "dip_in_reflectance": {"wavelength_nm": 420, "reflectance_percent": 37}, "interband_ε2": {"0.5 eV": 9.0, "0.75 eV": 2.5, "1 eV": 6.8, "1.25 eV": 11, "1.5 eV": 11, "2 eV": 15, "3 eV": 11, "5 eV": 8.1}, "colour_CIELAB": {"L*": 71, "a*": 0, "b*": 3, "C*": 3}, "sunlight_absorbed_by_an_opaque_piece_percent": 55, "daylight_through_a_10_nm_film_percent": 32, "width_of_hyperbolic_range_eV": 0.01, "absorption_of_a_small_sphere_in_water_um2_per_um3": {"400 to 700 nm": 14, "700 to 1350 nm": 7.0}, "mean_interband_ε2_from_800_to_2500_nm": 7.5}, "ground_state": {"method": "r²SCAN", "program": "dft", "energy_above_hull_meV_per_atom": 51, "magnetic_order": "none"}, "notes_on_the_results": {"notes": ["The free electrons' plasma energy is 4.19 eV (4.8 across c and 2.4 along c). The plasmon is given for light polarised across c, where the crystal conducts best. That polarisation's ε₁ first rises through zero at 1.00 eV, but with an ε₂ of 8.2 that is too damped to count as a plasmon. The lowest zero that is sharp, or has little loss, is the plasmon at 20.52 eV.", "Up to 8 eV, the mean ε₂ of the transitions between bands has local peaks of 15 at 2.0 eV, 16 at 2.6 eV, 9.7 at 5.3 eV and 10 at 7.3 eV. For light polarised across c, the ε₂ of the transitions between bands is already over 1 at 0.3 eV, the lowest energy that is looked at, so no onset is given. A clear window, in which it stays under 1 just above the plasmon, is looked for only where the plasmon lies under 5 eV.", "At 633 nm, depending on the polarisation, it reflects 43% across c and 46% along c, a contrast of 3 points.", "Between 0.5 and 5 eV, a small sphere of it in water absorbs with its most prominent peak at 4.48 eV, where its cross-section for each volume is 53 μm² per μm³ and ε is −1.4 + 5.8i for the polarisation that absorbs most. The sphere's plasmon needs ε₁ near −3.5 and a small ε₂.", "From 3.50 eV to 4.56 eV, ε₁ is negative for one polarisation and positive for another, and that is the widest of several such stretches. But to count as hyperbolic it has to be larger in size than ε₂ in both, and no such range is 0.05 eV wide. Within that stretch it comes nearest at 4.40 eV, where ε is −2.3 + 7.0i across c and 6.1 + 3.6i along c.", "The remaining notes are on the crystal's structure and ground state.", "The crystal lies 51 meV per atom above another structure of this formula, one from OQMD in space group Pnma."]}, "run_times": {"this_property": ["r²SCAN single point with independent-particle optics (6 atoms, 640 k-points, 320-point k-mesh for the optics, 71 bands, k·p interpolation between the k-points): 38 s on 4 vCPUs (Intel Xeon)."]}}